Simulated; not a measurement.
{"formula": "BaRuO3", "space_group": "Cm", "property": "the optical frequencies, with the atoms that move in each", "method": {"name": "lattice dynamics at Γ, starting from the crystal as relaxed in B3LYP", "program": "our DFT code", "in_general": "The harmonic frequencies at the zone centre of the primitive cell are calculated in the ground state's own method and magnetic order, for a metal or an insulator. They leave out the longitudinal shift, anharmonicity and the rest of the zone, so they can't show that a crystal is stable. Against 15 or more crystals' measurements, r²SCAN's and HSE06's highest frequency was typically 2 or 3% off, more if soft. Our DFT code gives the force constants, or VASP the forces on displaced atoms, from which our own scripts take them. The scripts impose the crystal's symmetry and the acoustic sum rule, and find the modes."}, "values": {"lowest_optical_vibration_at_Γ_in_cm⁻¹": null, "highest_vibration_at_Γ_without_the_longitudinal_shift_in_cm⁻¹": null}, "structure": {"cell": {"a": 10.077, "b": 5.88, "c": 8.042, "beta": 114.2}, "sites": [["Ba", "2a", 0, 0, 0], ["Ba", "2a", 0.2123, 0, 0.6588], ["Ba", "2a", 0.431, 0, 0.3091], ["Ru", "2a", 0.5963, 0, 0.8047], ["Ru", "2a", 0.7209, 0, 0.1607], ["Ru", "2a", 0.8266, 0, 0.5086], ["O", "2a", 0.5132, 0, 0.9922], ["O", "2a", 0.6895, 0, 0.6403], ["O", "2a", 0.9265, 0, 0.3336], ["O", "4b", 0.1963, 0.2703, 0.3339], ["O", "4b", 0.2339, 0.2701, 0.9783], ["O", "4b", 0.4532, 0.2578, 0.6686]], "relaxed_in": "B3LYP", "starting_structure": "a calculated one from the Materials Project"}, "notes_on_the_results": {"notes": ["Optical vibrations: no result. Its electrons found their state only from a start with a U, so the response's own runs could settle in another."]}, "run_times": {"this_calculation": ["Our DFT code, r²SCAN single point, 2 runs (15 atoms, spin-polarised): 25 s (108 k-points) and 1.7 min (450 k-points) on 16 vCPUs."]}}